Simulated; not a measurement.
{"formula": "RbNa2Pu2O7", "space_group": "Cmcm", "property": "refractive index and optical absorption", "method": {"name": "r²SCAN by independent particles, moved to HSE06's gap, without excitons, local fields, phonons or spin–orbit coupling", "program": "dft", "known_error": "We have no test on magnets, and in our tests on 54 other crystals with direct gaps over 1.2 eV, it missed the refractive index measured below the gap by 3% on average."}, "notes": ["Spin–orbit coupling, which is left out, splits a partly filled f shell, and may change the gap and this spectrum markedly.", "The onsets share the error of HSE06's gap. We have no test on such magnets, and in our tests on four magnetic dioxides of actinides HSE06 missed the measured gap by 0.3 eV on average.", "Coordinates of k are in the reciprocal axes of the conventional cell.", "The remaining notes are on the crystal's structure and ground state.", "A partly filled 5f shell has several states in r²SCAN, and a calculation can end in one that is up to 0.1 eV per atom above the lowest, with another gap and another ranking of the magnetic orders. An order of the 5f electrons can distort a crystal far more here than it really does: in our tests it strained a cubic one by 3.5%.", "r²SCAN puts the filled 5f levels of plutonium too high and the empty ones too low, so the real gap may be much wider than r²SCAN's, as it was by 1.5 to 2 eV in our tests of three dioxides.", "r²SCAN can choose the wrong magnetic order, or give one to a crystal that really has none."], "caution": "Some of these results are doubtful; see the notes after them.", "structure": {"cell": {"a": 6.11, "b": 19.529, "c": 6.122}, "sites": [["Rb", "4c", 0, 0.2495, 0.25], ["Na", "8e", 0.2435, 0, 0], ["Pu", "4c", 0, 0.6397, 0.25], ["Pu", "4c", 0, 0.8622, 0.25], ["O", "4c", 0, 0.5425, 0.25], ["O", "4c", 0, 0.7378, 0.25], ["O", "4c", 0, 0.9657, 0.25], ["O", "16h", 0.2348, 0.1394, 0.5142]], "relaxed_in": "r²SCAN", "starting_structure": "a calculated one from the Alexandria database"}, "values": {"refractive_index_at_long_wavelengths": 2.18, "electronic_permittivity": 4.77, "refractive_index_at_589_nm": 2.45, "refractive_index_at_589_nm_by_polarisation": {"along a": 2.66, "along b": 2.17, "along c": 2.5}, "birefringence_at_long_wavelengths": 0.218, "birefringence_at_589_nm": 0.486, "abbe_number": null, "onset_of_direct_absorption_at_1_per_μm_eV": 2.38, "onset_above_band_gap_eV": 0.15, "onset_of_direct_absorption_at_10_per_μm_eV": 2.55, "direct_absorption_at_589_nm_per_μm": 0, "efficiency_of_an_ideal_solar_cell_0.5_μm_thick_by_direct_absorption_percent": 14.5}, "ground_state": {"method": "r²SCAN", "program": "dft", "energy_above_hull_meV_per_atom": 83, "magnetic_order": "ferromagnetic", "kind_of_order_is_decided_in_this_method": false}, "notes_on_the_results": {"notes": ["Every transition is moved up by 1.58 eV, which makes the least direct gap 2.23 eV, as in HSE06. That is also its band gap.", "The transition across r²SCAN's least direct gap, at a point near k = (0, 1, 0.23), is forbidden or nearly so: its Kane energy 2|p|²/m is under 0.01 eV. No transition at that point up to 3.0 eV higher has a mean Kane energy of 1 eV.", "Some polarisation reaches 1 per μm at 2.35 eV, and at 2.49 eV all of them do, a spread of 0.14 eV. By axis, it is first reached at 2.35 eV along a, 2.49 eV along b and 2.44 eV along c.", "Up to 9 eV, the mean ε₂, smoothed by 0.1 eV, has 5 peaks, of which the lowest in energy and the most prominent are 4.4 at 2.9 eV, 2.0 at 4.0 eV, 4.5 at 6.5 eV and 3.9 at 7.9 eV.", "The mean index rises by 0.4079 from 656 to 486 nm, for an Abbe number of 3.6, which doesn't count, since the crystal absorbs at or near those wavelengths.", "Sunlight (AM1.5G) offers 10.2 mA/cm² above the band gap of 2.23 eV, of which a film 500 nm thick on a mirror, with no reflection at its front, absorbs 8.2. With only the radiative loss of a perfect absorber with that gap, a film's efficiency would be 14.5%. That is as uncertain as the absorption near the edge.", "The shift exceeds the gap that it corrects, so the strength of the absorption near the edge is uncertain. Where that absorption is strong, the index is uncertain too, even at long wavelengths. In a magnet one shift for all transitions is crude, and those within an ion's own shell, which colour many such crystals, are missing. With Pu, spin–orbit coupling could lower the edge by anything from almost nothing to about 1.2 eV, and no value from this spectrum is corrected for that. If p, d or f levels of Pu form a band edge, spin–orbit coupling mixes them, which can brighten a weak or forbidden transition, though not one that parity forbids, and can shrink the spread between polarisations. r²SCAN misplaces the f levels of Pu, so the transitions from or to them are unreliable.", "The remaining notes are on the crystal's structure and ground state.", "The crystal's relaxation began in space group I4/mmm with 12 atoms in the primitive cell, and didn't keep that symmetry.", "The ground state's moments on plutonium are the spins alone, without the orbital moments that spin–orbit coupling brings. The real moments on plutonium, and their order, may be quite different, or they may vanish.", "The magnetic order is undecided, since an order that lay near or below parallel spins in rougher runs has no final run on this structure."]}, "run_times": {"this_property": ["HSE06 single point with band energies (24 atoms, 36 k-points, bands at 6 k-points, spin-polarised): 17 min on 16 vCPUs (Intel Xeon).", "HSE06 single point with band energies (24 atoms, 36 k-points, bands at 6 k-points, spin-polarised): 19 min on 32 vCPUs (AMD EPYC).", "PBEsol+U single point, 2 runs (24 atoms, 15 k-points, spin-polarised): 17 s to 4.8 min each on 4 vCPUs.", "PBEsol+U search for the lowest filling of the orbitals (24 atoms, 15 k-points, spin-polarised, light settings): 4.6 min on 4 vCPUs (AMD EPYC).", "r²SCAN single point with independent-particle optics, 2 runs (24 atoms, 100 k-points, spin-polarised): 75 s (1 k-point for the optics, 80 empty bands) and 12 min (125 empty bands, k·p interpolation between the k-points) on 16 vCPUs (Intel Xeon).", "Together these used 19 vCPU-hours."]}}